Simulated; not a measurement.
{"formula": "Zn3MnS4", "space_group": "P3m1", "property": "band gap and magnetic moments under pressure", "method": {"name": "r²SCAN, from cells of slightly less and more volume with the shape and atoms relaxed, at 0 K", "program": "dft", "known_error": "In our tests of r²SCAN on nine mostly stiff crystals without moments, the gap's dE/d ln V was on average 1.0 eV from the measured one and its dE/dP 7 meV per GPa, though a soft crystal's error per GPa can be many times that, and those tests say nothing of a magnet's slopes."}, "notes": ["The remaining notes are on the crystal's structure and ground state.", "r²SCAN can choose the wrong magnetic order, or give one to a crystal that really has none."], "caution": "Some of these results are doubtful; see the notes after them.", "values": {"gap_slope_with_pressure_meV_per_GPa": null, "gap_slope_with_log_volume_eV": null, "least_direct_gap_slope_with_log_volume_eV": null, "log_moment_slope_with_log_volume": 0.18, "hydrostatic_bulk_modulus_GPa": 73.0}, "structure": {"cell": {"a": 3.825, "c": 12.655}, "sites": [["Zn", "1a", 0, 0, 0], ["Zn", "1a", 0, 0, 0.4919], ["Zn", "1b", "1/3", "2/3", 0.2459], ["Mn", "1b", "1/3", "2/3", 0.745], ["S", "1a", 0, 0, 0.307], ["S", "1a", 0, 0, 0.8152], ["S", "1b", "1/3", "2/3", 0.0609], ["S", "1b", "1/3", "2/3", 0.5542]], "relaxed_in": "r²SCAN", "starting_structure": "a calculated one from the Materials Project"}, "ground_state": {"method": "r²SCAN", "program": "dft", "energy_above_hull_meV_per_atom": 10, "band_gap_eV": 2.52, "magnetic_order": "antiferromagnetic"}, "notes_on_the_results": {"notes": ["With 2% less and more volume (steps of 0.02 in ln V), and the shape and atoms relaxed, in the same magnetic order, the pressure changes by +1.52 and −1.40 GPa, which is a bulk modulus of 73.0 GPa. Each 1% of volume changes a by 0.36% and c by 0.28%.", "The r²SCAN gap changes by −57 meV when squeezed and by −60 meV when stretched. Those make no single slope. The squeezed side alone gives a dE/d ln V of 2.85 eV and the stretched side −3.01, and neither counts as a result.", "The least direct gap changes by −51 meV when squeezed and by −75 meV when stretched. Those make no single slope. The squeezed side alone gives a dE/d ln V of 2.57 eV and the stretched side −3.75, and neither counts as a result.", "The integral of the spin density's size, which is 0.59 μB per atom, changes by −0.38% when squeezed and by +0.36% when stretched, so d ln m/d ln V is 0.18.", "The remaining notes are on the crystal's structure and ground state.", "A non-collinear magnetic order, of which none was calculated, is likely to be lower.", "In its magnetic order, a distortion shifts atoms by up to 0.03 Å, which is averaged out in the structure that is given.", "Without a U, the gap in r²SCAN of a compound with moments on an open d shell can be several times too narrow."]}, "run_times": {"this_property": ["r²SCAN relaxation in a fixed cell, 7 runs (32 atoms, 64 k-points, spin-polarised): from 63 s (2 steps) to 1.8 min (4 steps) on 16 vCPUs, summing to 10 min.", "r²SCAN single point with band energies, 3 runs (32 atoms, 64 k-points, bands at 27 k-points, spin-polarised): 75 s to 2.0 min each on 16 vCPUs (AMD EPYC), summing to 4.8 min.", "Together these used 4.0 vCPU-hours."]}}